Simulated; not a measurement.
{"formula": "SrCO3", "space_group": "P2_1/m", "property": "spin–orbit splittings at the band edges", "method": {"name": "r²SCAN with spin–orbit coupling", "program": "dft", "known_error": "In our tests on 11 semiconductors with no atom heavier than tellurium, r²SCAN's split-off energies were typically 5% under the measured ones (in Carrier and Wei, arXiv:cond-mat/0403409), while its gaps are usually too narrow, and its spin splittings have had only one test against measurement (Sakano et al., arXiv:1205.3005)."}, "notes": ["The bands, and so the gap, were made self-consistent with spin–orbit coupling, with no atom moved.", "The crystal has an inversion, which with time reversal keeps every level twofold, so no band's spins are split.", "Coordinates of k are in the reciprocal axes of the conventional cell.", "The remaining notes are on the crystal's structure and ground state.", "The gap in r²SCAN is typically 20 to 30% too narrow, by our tests."], "structure": {"cell": {"a": 4.298, "b": 5.081, "c": 6.419, "beta": 108.22}, "sites": [["Sr", "2e", 0.1082, 0.25, 0.2723], ["C", "2e", 0.5014, 0.25, 0.746], ["O", "2e", 0.8029, 0.25, 0.8683], ["O", "4f", 0.3554, 0.0307, 0.6786]], "relaxed_in": "r²SCAN", "starting_structure": "a calculated one from the Open Quantum Materials Database"}, "values": {"r²SCAN_gap_without_the_coupling_eV": 5.24, "r²SCAN_gap_with_the_coupling_eV": 5.24, "valence_top_at": "zone-boundary point k = (0.5, 0, 0)", "conduction_bottom_at": "near k = (0.31, 0, −0.36)", "valence_spin_splitting_meV": 0, "valence_spin_splitting_coefficient_α_eV_Å": 0, "conduction_spin_splitting_meV": 0, "conduction_spin_splitting_coefficient_α_eV_Å": 0}, "ground_state": {"method": "r²SCAN", "program": "dft", "energy_above_hull_meV_per_atom": 18, "magnetic_order": "none"}, "notes_on_the_results": {"notes": ["Without the coupling, neither edge is a threefold level that lies clear of the other bands, so no split-off energy is given.", "The remaining notes are on the crystal's structure and ground state.", "The crystal's relaxation began in space group P2_1/c with 20 atoms in the primitive cell, and ended within 0.03 Å of the higher symmetry of space group P2_1/m.", "The crystal lies 18 meV per atom above another structure of this formula, a measured one (COD 9008198) in space group Pnma."]}, "run_times": {"this_property": ["r²SCAN+SOC single point with band energies (10 atoms, 72 k-points, with a search for the band edges over many further k-points): 8 s on 16 vCPUs (AMD EPYC)."]}}